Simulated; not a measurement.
{"formula": "VNiP", "space_group": "Pnma", "property": "surface energy and work function", "of": {"face": "(1 0 0)", "termination": "V, with Ni at 0.68 Å beneath it as cut"}, "method": {"name": "r²SCAN on a slab", "program": "dft", "known_error": "In our r²SCAN tests on four faces of Fe and Ni, work functions were 0.25 to 1.0 eV too low, and Fe's mean surface energy matched measurement; other magnets' are untested."}, "notes": ["The slab was started in the crystal's magnetic order, and no other was tried at the face.", "The surface stress is rough: in our test on one face of a metal, it went from 0.8 to 1.9 N/m with the mesh and the thickness.", "The moments are sizes, for each element's outermost atoms, however deep those lie. Each is within a sphere whose radius is about 0.4 of its atom's shortest bond, so a change in that bond at the face changes the value by that alone.", "The cut breaks 25.1 V–Ni (2.71 to 2.75 Å), 16.7 V–P (2.47 Å), 16.7 V–V (2.90 to 3.13 Å), 8.4 Ni–Ni (2.58 to 2.59 Å) and 8.4 Ni–P (2.25 Å) bonds per nm², for the two new faces together.", "The slab is bare and stoichiometric. A learned potential (PET-OMat) chose its cut and starting positions, from which r²SCAN relaxed it. A reconstruction may have been missed, and no other thickness was tried."], "caution": "The crystal's structure or ground state is in some doubt; see the notes after the results.", "structure": {"cell": {"a": 5.85, "b": 3.515, "c": 6.807}, "sites": [["V", "4c", 0.0273, 0.25, 0.1686], ["Ni", "4c", 0.1437, 0.25, 0.5649], ["P", "4c", 0.2654, 0.25, 0.8748]], "relaxed_in": "r²SCAN", "starting_structure": "a calculated one from the Materials Project", "slab": {"atoms": 48, "thickness_A": 11.7, "surface_cell": {"a": 7.03, "b": 7.65, "gamma": 62.9}}}, "values": {"surface_energy_J_per_m2": 2.17, "work_function_eV": 3.59, "tensile_surface_stress_averaged_over_directions_N_per_m": -0.7, "outer_atoms_move_out_from_slab_middle_A": {"V": -0.32}, "moment_within_spheres_of_topmost_atoms_μB": {"V": 1.78}, "their_moment_within_spheres_in_the_crystal_μB": {"V": 1.28}}, "ground_state": {"method": "r²SCAN", "program": "dft", "energy_above_hull_meV_per_atom": 0, "magnetic_order": "antiferromagnetic"}, "notes_on_the_results": {"notes": ["The remaining notes are on the crystal's structure and ground state.", "Only some starts reach its moments, and DFT often gives such a metal moments that the real one lacks, so this one's may not be real."]}, "run_times": {"this_property": ["The learned potential PET-OMat, first guess at the structure, which DFT may not use (24 atoms): 8 s on 4 vCPUs (AMD EPYC).", "The learned potential PET-OMat, screening and relaxations of candidate slabs, 3 runs (at most 96 atoms): from 78 s to 2.8 min (both of those: 1 face) on 16 vCPUs, summing to 6.7 min.", "r²SCAN relaxation in a fixed cell, 3 runs (spin-polarised, cell with vacuum): from 89 s (48 atoms, 30 k-points, 5 steps) to 4.4 min (96 atoms, 16 k-points, 6 steps) on 16 vCPUs (AMD EPYC), summing to 7.8 min.", "r²SCAN single point, 6 runs (spin-polarised): from 69 s (24 atoms, 768 k-points) to 8.2 min (96 atoms, 36 k-points, cell with vacuum) on 16 vCPUs (AMD EPYC), summing to 17 min.", "Together these used 8.5 vCPU-hours.", "These runs were for 3 cuts of its faces together."]}}